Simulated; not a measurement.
{"formula": "Sm", "space_group": "R-3m", "property": "sound speeds, the Debye temperature, and rough estimates of the thermal conductivity", "method": {"name": "Christoffel's equation for sound, starting from the crystal as relaxed in vdW-DF2", "program": "VASP 6.6.1", "run_in": "vdW-DF2", "by_quantity": ["Debye temperature, longitudinal speed of sound, transverse speed of sound: vdW-DF2, from the elastic constants"], "in_general": "The elastic constants, from strained cells in the ground state's own method, give the speeds and the Debye temperature. Cahill's model gives the conductivity of a glass, and Slack's formula a rough one for the crystal, with no scattering calculated and the anharmonicity guessed from Poisson's ratio. In our test on 51 measured crystals, with r²SCAN's elastic constants, Slack's was typically off by a factor of 2.6, either way. The ground state's own program gives the stresses. Our own scripts fit the elastic constants to them, and apply the published formulas.", "caveats": ["Our PAW files hold the 4f electrons of Sm in the core, as those of a trivalent ion, so its 4f moments and levels are left out unless a method treats that shell by name."]}, "structure": {"cell": {"a": 3.723, "c": 26.864}, "sites": [["Sm", "3a", 0, 0, 0], ["Sm", "6c", 0, 0, 0.2224]], "relaxed_in": "vdW-DF2", "starting_structure": "a measured one from the Crystallography Open Database"}, "values": {"longitudinal_sound_speed_of_a_polycrystal_in_km/s": 3.05, "shear_sound_speed_of_a_polycrystal_in_km/s": 1.73, "Debye_mean_of_the_sound_speeds_in_km/s": 1.92, "highest_sound_speed_in_any_direction_in_km/s": 3.23, "lowest_sound_speed_in_any_direction_in_km/s": 1.55, "acoustic_impedance_of_a_polycrystal_in_MRayl": 21.3, "Debye_temperature_from_the_elastic_constants_in_K": 174, "least_lattice_thermal_conductivity_at_300_K_by_Cahill's_model_in_W/(m_K)": 0.33, "lattice_thermal_conductivity_at_300_K_by_Slack's_formula_in_W/(m_K)": null}, "notes_on_the_results": {"notes": ["Sound, from the elastic constants by VASP's vdW-DF2: in a polycrystal 3.05 km/s lengthwise and 1.73 in shear, from a bulk modulus of 37.0 GPa, a shear modulus of 21.0 GPa and a density of 6.97 g/cm³. Its acoustic impedance is 21.3 MRayl.", "The three waves' speeds in km/s are 3.10, 1.83 and 1.55 along a; 3.23, 1.63 and 1.63 along c. Over all directions they range from 1.55 to 3.23.", "Debye temperature: 174 K, from a mean speed of 1.92 km/s, which is over the single crystal's directions and weights the slowest waves most.", "Cahill's model gives 0.33 W/(m K) at 300 K for the conductivity that its lattice would have as a glass, which is roughly the least that it could have.", "In vdW-DF2 it is a metal, whose electrons carry and scatter heat, so Slack's estimate is left out."]}, "run_times": {"this_calculation": ["The learned potential PET-OMat, finite-difference Hessian to precondition DFT's relaxation, 4 runs (3 atoms): 9 to 11 s each on 4 vCPUs (Intel Xeon), summing to 40 s.", "VASP, vdW-DF2 relaxation in a fixed cell for the elastic constants, 4 runs (3 atoms, 20×20×20 k-mesh): from 21 min (2 steps) to 30 min (3 steps) on 16 vCPUs, summing to 1.7 h.", "Together these used 27 vCPU-hours."]}}